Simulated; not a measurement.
{"formula": "Ga7Se10", "space_group": "R32", "property": "point defect", "of": {"defect": "F on Se's site", "site": ["Se", "9d", 0.5861, 0, 0]}, "method": {"name": "r²SCAN+rVV10 supercell at one k-point, searched from several starting structures in PBEsol, corrected for its size, and set against HSE06's band edges", "program": "VASP 6.6.1, with our DFT code for the band edges and the permittivity, and pydefect 0.10.1 for the correction"}, "notes": ["Charges from +1 to −1 were calculated, in a supercell of 68 atoms whose images lie 13.3 Å apart. There, at one mean-value k-point, away from Γ, VASP relaxed twelve defect structures with PBEsol, and then, with r²SCAN+rVV10, the best at each charge that the defect held. A relaxation stops, often at its first step in the second functional, once it is predicted to gain under 4 meV more in the first or 8 meV in the second, and that gain is counted. One that runs out of steps may have up to 50 meV left. The size correction (after Kumagai and Oba) uses a static permittivity of 9.0 to 11.2 by axis. Of three sites it is on the one that is lowest at a charge of +1, by 0.61 and 0.71 eV in PBEsol. Its other charges were started only there, and on another site its levels may differ. Of the five sites that Se has, only three were calculated.", "F₂ is taken as no richer than at 1000 K and 1 bar, and all else is at 0 K.", "The remaining notes are on the crystal's structure and ground state.", "The gap in r²SCAN+rVV10 is typically 20 to 30% too narrow, by our tests."], "caution": "Some of these results are doubtful; see the notes after them.", "values": {"host_band_gap_eV": 2.55, "stable_charges": [1, -1], "further_charges_may_be_stable": true, "transition_levels": [{"charges": "+1/-1", "above_valence_band_eV": 1.38, "below_conduction_band_eV": 1.17}], "formation_energy_with_fermi_level_at_valence_band_top_eV": {"+1": 0.19, "0": 1.6, "-1": 2.96}, "formation_energy_with_fermi_level_in_mid_gap_eV": 1.47, "growth_for_these_energies": {"favours_the_defect": "most", "chemical_potentials_from_elements_at_0_K_eV": {"F": -3.73, "Se": -0.77}, "in_equilibrium_with": ["solid GaSe from the Materials Project", "solid Ga₂Se₃ from the Materials Project", "solid GaF₃ from the Materials Project"]}, "capture_of_a_carrier": {"charge_before": -1, "captures": "hole", "zero_phonon_line_eV": 1.35, "relaxation_energy_eV": 0.66, "mean_phonon_energy_meV": 16, "huang_rhys_factor": 41.3, "classical_barrier_to_nonradiative_capture_eV": 0.18, "emission_peak_if_radiative_eV": 0.69, "emission_width_at_300_K_eV": 0.44}}, "structure": {"cell": {"a": 13.298, "c": 16.694}, "sites": [["Ga", "6c", 0, 0, 0.0733], ["Ga", "18f", 0.0047, 0.4179, 0.7494], ["Ga", "18f", 0.0794, 0.1938, 0.2713], ["Se", "6c", 0, 0, 0.3306], ["Se", "9d", 0.5861, 0, 0], ["Se", "9e", 0.1749, 0, 0.5], ["Se", "18f", 0.0311, 0.465, 0.393], ["Se", "18f", 0.0557, 0.8648, 0.1311]], "relaxed_in": "r²SCAN+rVV10", "starting_structure": "a guess, made by putting other elements into another crystal's structure, and relaxing or resizing it with learned potentials"}, "ground_state": {"method": "r²SCAN+rVV10", "program": "our DFT code", "energy_above_hull_meV_per_atom": 3, "magnetic_order": "none"}, "notes_on_the_results": {"notes": ["Aligned by the mean electrostatic potential, HSE06's valence-band top lies 0.31 eV below r²SCAN+rVV10's, and its conduction-band bottom 0.25 eV above r²SCAN+rVV10's, whose gap is 1.99 eV with the supercell's settings. Unless it is said below, a deep level stays put while those edges move, so its depth changes by that edge's shift.", "The level (+1/−1) takes more than one electron at once, but there the charge 0 lies 0.03 eV higher, so near that a negative U isn't shown.", "At a charge of +1, it has 2 Ga at 2.00 Å, where Se had 2 Ga at 2.36 Å, and lies 1.0 Å off the site. At a charge of −1, it has 2 Ga at 1.82 to 2.40 Å, where Se had 2 Ga at 2.36 Å, and lies 0.9 Å off the site.", "These energies put the crystal 3 meV per atom above its competing phases of other formulas, which is within the functional's error, so it is taken as level with them, which narrows the chemical potentials' range or fixes them.", "At a charge of −1 the defect can capture a hole from the valence-band top, which frees 1.35 eV. The atoms then move, by 5.7 amu^½ Å in mass-weighted distance, and give 0.66 eV to phonons, so the emission peaks at 0.69 eV. Of that relaxation, 0.08 eV is the correction for the cell's size, mostly for the ions' polarisation beyond it. The motion and its forces are only those within the cell. By the forces that set off that motion, the phonons' mean energy is 16 meV, and so the Huang–Rhys factor is 41. That makes the band 0.24 eV wide at half its height in the cold, and 0.44 eV at 300 K. The two states' parabolas cross 0.18 eV up, which is the classical barrier to capture without light. Any error in HSE06's gap passes into these energies. This capture is at the level (0/−1), 1.35 eV above the valence-band top and 1.20 eV below the conduction-band bottom. That isn't among the levels above, since the state at a charge of 0 misses being stable by 0.03 eV where it comes nearest. In that state, with one unpaired electron and 44% of the atoms' spin on one Ga, it has 2 Ga at 1.88 to 2.17 Å, where Se had 2 Ga at 2.36 Å, and lies 0.9 Å off the site. Stiff modes rule the phonons' mean energy, so the Huang–Rhys factor is a lower bound. The hole is taken from its band's edge, though by this method it first traps itself in this crystal, by 0.32 eV, which would lower the zero-phonon line by as much. In our tests in GaN, this method's emission peaks were 0.15 to 0.9 eV too low.", "Only the nearest neighbours are listed, so longer bonds may be left out. HSE06 often makes so wide a gap too narrow, by a few tenths of an eV or, in the widest, by over 2 eV, so levels may lie further from one edge or both than is given, and one just inside the true gap may be missed. The edges' error also passes into the formation energies of charged states, and of those with a shallow or localised carrier."], "on_the_method": {"known_error": "Twenty donors' levels were 0.15 eV from measured ones on average, but the seven deeper than 0.1 eV were 0.4 off and the worst 1.4; formation energies were 0.5 eV off for Schottky and Frenkel pairs, nearly all in halides, and a like calculation of neutral oxygen vacancies was 0.8 eV off."}}, "run_times": {"this_property": ["Our DFT code, r²SCAN single point (34 atoms, 3×3×3 k-mesh): 56 s on 4 vCPUs (AMD EPYC).", "Our DFT code, r²SCAN single point (34 atoms, 54 k-points): 32 s on 16 vCPUs (AMD EPYC).", "Our DFT code, r²SCAN single point with band energies, 2 runs (34 atoms, 3×3×3 k-mesh): 30 s (bands at 11 k-points) and 41 s (bands at 25 k-points) on 16 vCPUs (AMD EPYC).", "Our DFT code, HSE06 single point with band energies (34 atoms, 2×2×2 k-mesh, bands at 3 k-points): 4.3 min on 32 vCPUs (AMD EPYC).", "Our DFT code, r²SCAN single point with band energies (34 atoms, 3×3×3 k-mesh, bands at 4 k-points): 23 s on 16 vCPUs (AMD EPYC).", "Our DFT code, r²SCAN DFPT Γ-point phonons, permittivity and Born charges with their ground state (34 atoms, 3×3×3 k-mesh, further k-points of its own for the field's response): 6.1 min on 16 vCPUs (AMD EPYC).", "pydefect, finite-size charge corrections, 12 runs: 2 to 3 s each on 4 vCPUs, summing to 28 s.", "Its runs, timed or not, include those on the perfect crystal, and any on an element, but not those behind its hull of competing phases."]}}